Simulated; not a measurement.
{"formula": "SrSeO4", "space_group": "P2_1/c", "property": "vacancy", "of": {"defect": "O vacancy", "site": ["O", "4e", 0.4108, 0.2152, 0.1241], "charge": 0}, "method": {"name": "r²SCAN supercell, relaxed in a fixed cell", "program": "dft", "known_error": "In 25 pure metals the vacancy's energy was 0.3 eV from the measured one on average and up to 1.1 eV off, and O's in twelve oxides 0.8 eV and up to 1.9; no alloy or metallic compound was checked, and of magnetic compounds only two oxides, whose O vacancies were 0.3 and 0.9 eV too high."}, "notes": ["It is in a supercell of 72 atoms that repeats every 10.1 Å.", "In the compound the chemical potential of O is at most its element's, and wherever it is lower, the vacancy costs less by as much.", "Only the neutral defect was calculated, though in a crystal with a gap a charged one may cost less.", "An element's sites are numbered in the order in which the structure lists them.", "The remaining notes are on the crystal's structure and ground state.", "The gap in r²SCAN is typically 20 to 30% too narrow, by our tests."], "values": {"formation_energy_with_its_atom_put_in_its_element_eV": 1.14, "the_same_with_no_atom_moved_eV": 1.79, "element_as": "O₂ molecules", "change_of_net_moment_muB": 0.0}, "structure": {"cell": {"a": 6.871, "b": 7.355, "c": 8.665, "beta": 127.03}, "sites": [["Sr", "4e", 0.1787, 0.1567, 0.2795], ["Se", "4e", 0.3085, 0.665, 0.1935], ["O", "4e", 0.1165, 0.6621, 0.6148], ["O", "4e", 0.1913, 0.5047, 0.2469], ["O", "4e", 0.3287, 0.6099, 0.0194], ["O", "4e", 0.4108, 0.2152, 0.1241]], "relaxed_in": "r²SCAN", "starting_structure": "a measured one from the Crystallography Open Database"}, "ground_state": {"method": "r²SCAN", "program": "dft", "energy_above_hull_meV_per_atom": 0, "magnetic_order": "none"}, "notes_on_the_results": {"notes": ["Of the sites that DFT relaxed, the cheapest is O4.", "Relaxing moves the nearest atom, Se, by 0.17 Å inwards. The only distance that shortens by 0.4 Å or more, to under 3.6 Å, is O–Se, from 3.96 to 3.50 Å.", "The crystal's gap in r²SCAN is 4.67 eV, and the vacancy leaves 2.0 electrons in it, about 0.4 eV above the valence band, and 2.0 electrons in it, about 0.9 eV above the valence band. Further filled levels lie up to about 0.1 eV above the valence band.", "A learned potential (PET-OMat) gave DFT its first guesses, and found no other low minimum by pushing the atoms around this vacancy. From the undistorted crystal, DFT reached the same energy. Also relaxed: O3, 0.19 eV higher (its largest move is Se's 0.28 Å and its highest filled level lies about 1.0 eV above the valence band); O2, 0.22 eV higher (its largest move is O's 0.58 Å, its shortest new contact is O–Sr at 2.86 Å and its highest filled level lies about 0.9 eV above the valence band); O1, 0.45 eV higher (its largest move is O's 0.27 Å and its highest filled level lies about 0.9 eV above the valence band)."]}, "run_times": {"this_property": ["The learned potential PET-OMat, relaxations of a supercell with a vacancy (71 atoms, 4 defect positions): 2.7 min on 16 vCPUs (AMD EPYC).", "r²SCAN relaxation in a fixed cell, 7 runs (8 k-points): from 32 s (71 atoms, 6 steps) to 39 s (71 atoms, 8 steps) on 16 vCPUs (AMD EPYC), summing to 4.0 min.", "r²SCAN single point, 17 runs (71 atoms): from 17 s (8 k-points) to 51 s (8 k-points, spin-polarised) on 16 vCPUs (AMD EPYC), summing to 9.1 min.", "r²SCAN single point, 2 runs (24 atoms): 14 s (24 k-points) and 19 s (54 k-points) on 4 vCPUs (AMD EPYC).", "Together these used 4.3 vCPU-hours.", "Its runs, timed or not, include those on the perfect crystal, but not any shared ones behind its element's energy."]}}